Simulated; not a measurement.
{"formula": "CsCu2Cl3", "space_group": "Cmcm", "property": "Seebeck coefficient against doping and temperature", "of": {"carriers": "electrons"}, "method": {"name": "Boltzmann equation at a constant relaxation time, on r²SCAN's bands with spin–orbit coupling and without rVV10", "program": "The DFT code and BoltzTraP2 26.3.1", "known_error": "In our only tests with gaps over 1 eV in r²SCAN, on three oxides and TiCoSb, whose gaps reach 2.2 eV, it fell short of all 14 measured coefficients, typically by a third."}, "notes": ["BoltzTraP2 interpolated the bands from 87 k-points that symmetry leaves distinct, and misses further points near the edges by about 1 meV.", "Each mass is that of one parabolic band with as many electrons and the same conductivity or Seebeck coefficient.", "The values without an axis are for grains of all orientations side by side.", "While one sign of carrier conducts, the coefficient depends on how the relaxation time changes with energy, and not on its length. The second set of values has scattering in proportion to the density of states, which in doped crystals missed measurements by more, nearly always falling short, and sometimes had the wrong sign.", "The highest power factor is sought among the dopings of 10¹⁷ to 10²¹ per cm³ that give the coefficient the carriers' own sign, and leave the Fermi level within 0.5 eV of the gap.", "Doping only moves the Fermi level in the static crystal's bands, which is crude at 10²¹ per cm³. Phonon drag and polarons are left out, and whether the crystal can be so doped or so heated isn't calculated.", "The remaining notes are on the crystal's structure and ground state.", "A real form can lie above another if it is made at high pressure or temperature. DFT can also misrank two forms, as r²SCAN puts rutile above anatase, and hcp Co above bcc.", "r²SCAN binds monovalent Cu in halides too weakly against divalent Cu and the metal, by 0.3 to 0.5 eV for each Cu atom in our tests against measurement. So it makes the real CuCl, CuBr and CuI unstable, and halides with less Cu too stable.", "r²SCAN+rVV10 puts Cu's and Ag's filled d levels too high, so such a compound's gap is typically 1 to 2 eV too narrow, and can close."], "caution": "Some of these results are doubtful; see the notes after them.", "structure": {"cell": {"a": 9.677, "b": 11.539, "c": 5.308}, "sites": [["Cs", "4c", 0, 0.1798, 0.25], ["Cu", "8e", 0.3352, 0, 0], ["Cl", "4c", 0, 0.6112, 0.25], ["Cl", "8g", 0.2177, 0.8745, 0.25]], "relaxed_in": "r²SCAN+rVV10", "starting_structure": "a measured one from the Crystallography Open Database"}, "values": {"net_doping_per_cm3": [1e+18, 1e+19, 1e+20, 1e+21], "seebeck_coefficient_microvolt_per_K": {"300 K": [-380, -192, -58, null], "600 K": [-471, -276, -109, null], "900 K": [-525, -329, -149, null]}, "seebeck_coefficient_with_scattering_by_density_of_states_microvolt_per_K": {"300 K": [-330, -149, -34, null], "600 K": [-420, -227, -69, null], "900 K": [-471, -275, -100, null]}, "seebeck_coefficient_by_axis_microvolt_per_K": {"a": {"300 K": [-380, -192, -58, null], "600 K": [-470, -276, -108, null], "900 K": [-524, -327, -147, null]}, "b": {"300 K": [-380, -192, -58, null], "600 K": [-471, -277, -109, null], "900 K": [-525, -329, -149, null]}, "c": {"300 K": [-380, -192, -58, null], "600 K": [-471, -277, -109, null], "900 K": [-526, -330, -150, null]}}, "conductivity_over_relaxation_time_1e18_per_ohm_m_s": {"300 K": [0.066, 0.65, 6.0, null], "600 K": [0.063, 0.63, 5.9, null], "900 K": [0.06, 0.6, 5.6, null]}, "conductivity_over_relaxation_time_by_axis_1e18_per_ohm_m_s": {"a": {"300 K": [0.066, 0.65, 6.0, null], "600 K": [0.063, 0.62, 5.8, null], "900 K": [0.059, 0.59, 5.5, null]}, "b": {"300 K": [0.066, 0.66, 6.1, null], "600 K": [0.063, 0.63, 5.9, null], "900 K": [0.06, 0.6, 5.7, null]}, "c": {"300 K": [0.066, 0.65, 6.0, null], "600 K": [0.063, 0.63, 5.9, null], "900 K": [0.06, 0.6, 5.7, null]}}, "fermi_level_above_the_conduction_band_bottom_eV": {"300 K": [-0.05, 0.02, 0.18, null], "600 K": [-0.15, -0.03, 0.16, null], "900 K": [-0.28, -0.1, 0.14, null]}, "conductivity_mass_in_electron_masses": {"300 K": [0.43, 0.43, 0.47, null], "600 K": [0.45, 0.45, 0.48, null], "900 K": [0.47, 0.47, 0.5, null]}, "seebeck_mass_in_electron_masses": {"300 K": [0.41, 0.42, 0.43, null], "600 K": [0.42, 0.42, 0.43, null], "900 K": [0.43, 0.43, 0.43, null]}, "highest_power_factor_over_relaxation_time_1e10_W_per_m_K2_s": {"300 K": 2.6, "600 K": 7.1, "900 K": 12}, "doping_at_that_power_factor_per_cm3": {"300 K": 2e+19, "600 K": 6e+19, "900 K": 1e+20}, "seebeck_coefficient_at_that_power_factor_microvolt_per_K": {"300 K": -132, "600 K": -137, "900 K": -144}, "gap_of_these_bands_eV": 2.32}, "ground_state": {"method": "r²SCAN+rVV10", "program": "dft", "energy_above_hull_meV_per_atom": 32, "magnetic_order": "none"}, "notes_on_the_results": {"notes": ["The bands have a gap of 2.32 eV, against a gap of 2.34 eV without spin–orbit coupling.", "Within 0.3 eV of their bottom, the conduction bands have minima at Γ (one valley).", "A null Seebeck coefficient at one doping is where the Fermi level would lie over 0.5 eV beyond the gap, which wasn't calculated.", "The remaining notes are on the crystal's structure and ground state.", "Its volume ends 6% smaller than in the measured structure from which it began, which is beyond the usual error.", "The crystal lies 32 meV per atom above another structure of this formula, one built by analogy with a form of CsCu₂BrCl₂, in space group P-1."]}, "run_times": {"this_property": ["r²SCAN single point, 2 runs (12 atoms): 9 s (32 k-points) and 21 s (128 k-points) on 4 vCPUs (AMD EPYC).", "r²SCAN single point with band energies, 2 runs (12 atoms, 32 k-points): 10 s (bands at 4 k-points) and 27 s (bands at 56 k-points) on 4 vCPUs (AMD EPYC).", "r²SCAN+SOC single point with band energies, 3 runs (12 atoms, 32 k-points): from 16 s (bands at 27 k-points) to 22 s (bands at 47 k-points) on 16 vCPUs, summing to 55 s.", "BoltzTraP2, band interpolation and Boltzmann transport (12 atoms, 17 bands, 87 irreducible k-points): 6 s on 4 vCPUs (AMD EPYC).", "BoltzTraP2, band interpolation and search for valleys (12 atoms, 17 bands, 87 irreducible k-points): 3 s on 4 vCPUs (AMD EPYC).", "Together these used 20 vCPU-minutes."]}}